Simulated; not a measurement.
{"formula": "EuB6", "space_group": "Pm-3m", "property": "the elastic constants, and the bulk, shear and Young's moduli", "method": {"name": "small strains, starting from the crystal as relaxed in r²SCAN+D3", "program": "our DFT code", "run_in": "r²SCAN+D3", "as_run": ["Our DFT code strained the relaxed crystal, in r²SCAN+D3."], "in_general": "The cell is strained slightly along each independent direction, its atoms are relaxed, and the elastic constants are read from the stresses, in the ground state's own method and magnetic order. The moduli are Hill's means for a dense polycrystal at 0 K. They say how a perfect crystal gives at first, and nothing of when it yields or breaks. Our DFT code, VASP or ABINIT gives the forces and stresses, and our own scripts fit the constants to them. Outside our DFT code they also relax the atoms, and they correct VASP's stress for its cutoff."}, "notes": ["Our DFT code strained the relaxed crystal, in r²SCAN+D3."], "structure": {"cell": {"a": 4.137}, "sites": [["Eu", "1a", 0, 0, 0], ["B", "6f", 0.2013, 0.5, 0.5]], "relaxed_in": "r²SCAN+D3", "starting_structure": "a measured one from the Crystallography Open Database"}, "values": {"bulk_modulus_in_GPa": 161, "shear_modulus_in_GPa": 119, "Young's_modulus_in_GPa": 286}, "notes_on_the_results": {"notes": ["Elastic constants in GPa (atoms relaxed under strains of about 2%): C₁₁ = 464, C₁₂ = 9.0, C₄₄ = 74.3.", "A polycrystal, by Hill's mean: bulk modulus 161 GPa, shear modulus 119 GPa, Young's modulus 286 GPa, Poisson's ratio 0.20."]}, "run_times": {"this_calculation": ["Our DFT code, r²SCAN+D3 relaxation in a fixed cell for the elastic constants, 3 runs (7 atoms, 16×16×16 k-mesh, spin-polarised): from 28 s (3 steps) to 2.0 min (5 steps) on 16 vCPUs (AMD EPYC), summing to 3.9 min."]}}